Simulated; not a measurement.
{"formula": "Na2LiScF6", "space_group": "P2_1/c", "property": "refractive index and optical absorption", "method": {"name": "r²SCAN by independent particles, moved to HSE06's gap, without excitons, local fields, phonons or spin–orbit coupling", "program": "dft", "known_error": "In our tests on 54 crystals with direct gaps over 1.2 eV, it missed the refractive index measured below the gap by 3% on average, while Abbe numbers were about a quarter too high, and absorption near the edge was often only half the measured."}, "notes": ["The onsets rest on HSE06's gap, which is too narrow in such halides, and leave out excitons, which lower a real edge and so take back part of that error. In our tests on five, that gap lay from 1.5 eV under the measured edge of absorption to 0.3 above it.", "Coordinates of k are in the reciprocal axes of the conventional cell.", "The remaining notes are on the crystal's structure and ground state.", "The gap of a halide in r²SCAN is typically 25 to 35% too narrow, by our tests."], "values": {"refractive_index_at_long_wavelengths": 1.42, "electronic_permittivity": 2.01, "refractive_index_at_589_nm": 1.42, "birefringence_at_long_wavelengths": 0.005, "birefringence_at_589_nm": 0.005, "abbe_number": 92, "onset_of_direct_absorption_at_1_per_μm_eV": 9.72, "onset_above_band_gap_eV": 0.01, "onset_of_direct_absorption_at_10_per_μm_eV": 9.76, "direct_absorption_at_589_nm_per_μm": 0, "efficiency_of_an_ideal_solar_cell_0.5_μm_thick_by_direct_absorption_percent": 0.0}, "structure": {"cell": {"a": 5.37, "b": 5.576, "c": 9.366, "beta": 123.9}, "sites": [["Na", "4e", 0.2262, 0.0591, 0.7468], ["Li", "2a", 0, 0, 0], ["Sc", "2d", 0.5, 0, 0.5], ["F", "4e", 0.145, 0.1998, 0.4457], ["F", "4e", 0.2441, 0.7046, 0.4398], ["F", "4e", 0.3635, 0.0411, 0.253]], "relaxed_in": "r²SCAN", "starting_structure": "a calculated one from the Alexandria database"}, "ground_state": {"method": "r²SCAN", "program": "dft", "energy_above_hull_meV_per_atom": 12, "magnetic_order": "none"}, "notes_on_the_results": {"notes": ["Every transition is moved up by 1.80 eV, which makes the least direct gap 9.72 eV, as in HSE06. That is also its band gap, to within 0.02 eV.", "The transition across r²SCAN's least direct gap, at the zone-boundary point k = (0.5, 0, 0), is forbidden or nearly so: its Kane energy 2|p|²/m is under 0.01 eV. The first transition at that point whose mean Kane energy is 1 eV or more lies 0.15 eV higher. But absorption is strong just above that gap, so the transition across the least direct gap doesn't describe the edge.", "The polarisations' onsets lie close together: their spread, from where one reaches 1 per μm to where all do, is 0.01 eV.", "Up to 17 eV, the mean ε₂, smoothed by 0.1 eV, has peaks of 2.7 at 10.0 eV, 3.2 at 12.2 eV and 0.90 at 15.5 eV."]}, "run_times": {"this_property": ["HSE06 single point with band energies (20 atoms, 24 k-points, bands at 8 k-points): 24 s on 16 vCPUs (Intel Xeon).", "r²SCAN single point with independent-particle optics (20 atoms, 72 k-points, 36-point k-mesh for the optics, 149 bands, k·p interpolation between the k-points): 1.7 min on 4 vCPUs (Intel Xeon).", "r²SCAN single point with independent-particle optics (20 atoms, 72 k-points, 1 k-point for the optics, 54 empty bands): 29 s on 4 vCPUs (Intel Xeon).", "Together these used 15 vCPU-minutes."]}}